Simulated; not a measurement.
{"formula": "Y2CoNiC", "space_group": "P4/mmm", "property": "Bader charges", "method": {"name": "r²SCAN, with Bader's analysis of the density", "program": "our DFT code", "known_error": "In our tests on over 100 crystals, our DFT code's and VASP's mean charges of an element differed by 0.01 e in the median, and by about 0.3 e at most, in perchlorates, where our DFT code's match a calculation with all the electrons."}, "notes": ["A Bader charge is not an oxidation state: in a salt it's usually smaller, and in an alloy it also counts how the atoms share the space.", "Our own script averages the atoms' charges, and gives any maximum of the density on a bond between two like atoms of a non-metal or metalloid to those atoms.", "Electrons between the atoms, as in an electride, count as an atom's unless the density has a maximum there.", "The remaining notes are on the crystal's structure and ground state.", "r²SCAN puts the magnetic metals Cr, Fe and Co too low in energy beside many of their compounds, so one that has been made can seem unstable, most of all where that element is among its competing phases.", "r²SCAN can give a metal moments that are too large, or that the real one lacks, and can choose the wrong order."], "values": {"mean_charges_e": {"Y": 1.66, "Co": -0.27, "Ni": -1.38, "C": -1.67}, "mean_basin_volumes_Å3": {"Y": 15.4, "Co": 17.0, "Ni": 25.2, "C": 13.0}}, "structure": {"cell": {"a": 4.914, "c": 3.563}, "sites": [["Y", "2e", 0, 0.5, 0.5], ["Co", "1a", 0, 0, 0], ["Ni", "1c", 0.5, 0.5, 0], ["C", "1b", 0, 0, 0.5]], "relaxed_in": "r²SCAN", "starting_structure": "a calculated one from the Alexandria database"}, "ground_state": {"method": "r²SCAN", "program": "our DFT code", "energy_above_hull_meV_per_atom": 85, "magnetic_order": "antiferromagnetic"}, "run_times": {"this_property": ["Our DFT code, r²SCAN single point with Bader charges (10 atoms, 490 k-points, spin-polarised): 32 s on 4 vCPUs (AMD EPYC)."]}}